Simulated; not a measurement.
{"material": "amorphous Sc₀.₆Y₀.₄O₁.₅ on GaN", "family": "amorphous insulators on GaN and silicon carbide", "design": {"channel": "GaN", "host": "Sc", "guest": "Y", "share": 0.4, "nitrogen": 0}, "what": "one periodic stack of amorphous Sc₀.₆Y₀.₄O₁.₅ and GaN(0001), with two interfaces", "formula": "Ga120Sc25Y17H18N120O72", "method": "Quenched from the melt with the learned potential PET-MAD, and partly relaxed in r²SCAN with the channel's inner planes held. The barriers use this stack's line-up, HSE06 edges for the channel, and dielectric-dependent PBE0 edges for the vibrating glass. The channel is two mirrored halves, whose backs are capped with hydrogen and face each other across a gap.", "check_against_measurements": {"summary": "Barriers for holes were compared with 18 photoemission values from three groups, mostly of simple oxides on GaN. A change of insulator within one group's values was 0.63 eV off, against 1.03 eV for predicting no change, but among the metal oxides alone it was hardly better than predicting no change. Barriers for electrons failed the same check (1.6 eV off, no better than no change), and oxynitrides, the interface's own dipole and the other properties are unchecked.", "properties": {"barrier for holes": {"bar": "missed, with an error in a change of 0.63 eV, where 0.5 was allowed and predicting no change gives 1.03", "least_change_taken_as_resolved": "0.65 eV"}}, "failed": {"barrier for electrons": "an error in a change of 1.63 eV, against a bar of 0.50 and 1.60 for predicting no change"}}, "known_limit": "Against 12 measured cases on GaN and SiC, ten of this method's conduction edges were within about 0.8 eV, as often high as low. MgO's was about 3 eV too low, and that of an oxide of Al and Ti 1.5 eV too high. So a change in the barrier for electrons between insulators was no better than predicting none.", "caveats": ["By our own rule, a cell is partly crystallised if its cations' strongest Bragg peak is over half a perfect crystal's. Glassy ones have 0.15 to 0.4 of it, and some lie between.", "The hybrid's gaps of these glasses can miss those of real films by about 2 eV either way. Silica's is 9.9 eV against a measured 8.9 (Afanas'ev and Stesmans, 2000), and MgO's barriers on GaN are 2.3 eV for holes and 0.1 for electrons, against a measured 1.2 and 2.8 (Supardan and colleagues, 2019)."], "quench_ps": 13.8, "partly_crystallised": false, "strongest_bragg_peak_of_the_cations": 0.435, "barriers_ev": {"electrons": 1.095, "holes": 1.565}, "r2scan_gap_at_one_k_point_ev": 1.975, "largest_force_left_ev_angstrom": 0.432, "structure_from_learned_potential": {"lattice_angstrom": [[9.567, 5.524, 0.0], [-9.567, 5.524, 0.0], [0.0, 0.0, 44.994]], "sites_fractional": [["Ga", 0.9917, 0.4873, 0.6241], ["Ga", 0.1684, 0.8403, 0.6225], ["Ga", 0.0041, 0.0046, 0.6248], ["Ga", 0.1647, 0.3318, 0.6239], ["Ga", 0.3315, 0.6638, 0.6232], ["Ga", 0.3384, 0.1718, 0.6245], ["Ga", 0.5067, 0.5045, 0.6235], ["Ga", 0.6722, 0.8337, 0.6231], ["Ga", 0.4982, 0.0, 0.6227], ["Ga", 0.6686, 0.3386, 0.6232], ["Ga", 0.8385, 0.671, 0.6252], ["Ga", 0.8221, 0.1601, 0.6242], ["N", 0.1621, 0.6641, 0.6111], ["N", 0.3349, 0.0039, 0.6088], ["N", 0.1702, 0.1686, 0.6097], ["N", 0.3345, 0.4992, 0.61], ["N", 0.5009, 0.832, 0.6099], ["N", 0.5016, 0.3364, 0.609], ["N", 0.6718, 0.6686, 0.609], ["N", 0.836, 0.0013, 0.6096], ["N", 0.6623, 0.1685, 0.6088], ["N", 0.8359, 0.5036, 0.6095], ["N", 0.0005, 0.8367, 0.6094], ["N", 0.9953, 0.3257, 0.6093], ["Ga", 0.1656, 0.666, 0.5666], ["Ga", 0.3337, 0.0011, 0.5657], ["Ga", 0.1671, 0.1666, 0.5663], ["Ga", 0.3336, 0.4995, 0.5662], ["Ga", 0.5004, 0.8332, 0.5661], ["Ga", 0.5, 0.3333, 0.5659], ["Ga", 0.6676, 0.6668, 0.5659], ["Ga", 0.8343, 0.0006, 0.5662], ["Ga", 0.6664, 0.1672, 0.5658], ["Ga", 0.8338, 0.5009, 0.5661], ["Ga", 0.9994, 0.8337, 0.5661], ["Ga", 0.9993, 0.3321, 0.5661], ["N", 0.0, 0.5, 0.5516], ["N", 0.1667, 0.8333, 0.5516], ["N", 0.0, 0.0, 0.5516], ["N", 0.1667, 0.3333, 0.5516], ["N", 0.3333, 0.6667, 0.5516], ["N", 0.3333, 0.1667, 0.5516], ["N", 0.5, 0.5, 0.5516], ["N", 0.6667, 0.8333, 0.5516], ["N", 0.5, 0.0, 0.5516], ["N", 0.6667, 0.3333, 0.5516], ["N", 0.8333, 0.6667, 0.5516], ["N", 0.8333, 0.1667, 0.5516], ["Ga", 0.0, 0.5, 0.5081], ["Ga", 0.1667, 0.8333, 0.5081], ["Ga", 0.0, 0.0, 0.5081], ["Ga", 0.1667, 0.3333, 0.5081], ["Ga", 0.3333, 0.6667, 0.5081], ["Ga", 0.3333, 0.1667, 0.5081], ["Ga", 0.5, 0.5, 0.5081], ["Ga", 0.6667, 0.8333, 0.5081], ["Ga", 0.5, 0.0, 0.5081], ["Ga", 0.6667, 0.3333, 0.5081], ["Ga", 0.8333, 0.6667, 0.5081], ["Ga", 0.8333, 0.1667, 0.5081], ["N", 0.1667, 0.6667, 0.4939], ["N", 0.3333, 1.0, 0.4939], ["N", 0.1667, 0.1667, 0.4939], ["N", 0.3333, 0.5, 0.4939], ["N", 0.5, 0.8333, 0.4939], ["N", 0.5, 0.3333, 0.4939], ["N", 0.6667, 0.6667, 0.4939], ["N", 0.8333, 1.0, 0.4939], ["N", 0.6667, 0.1667, 0.4939], ["N", 0.8333, 0.5, 0.4939], ["N", 0.0, 0.8333, 0.4939], ["N", 1.0, 0.3333, 0.4939], ["Ga", 0.1667, 0.6667, 0.4504], ["Ga", 0.3333, 1.0, 0.4504], ["Ga", 0.1667, 0.1667, 0.4504], ["Ga", 0.3333, 0.5, 0.4504], ["Ga", 0.5, 0.8333, 0.4504], ["Ga", 0.5, 0.3333, 0.4504], ["Ga", 0.6667, 0.6667, 0.4504], ["Ga", 0.8333, 1.0, 0.4504], ["Ga", 0.6667, 0.1667, 0.4504], ["Ga", 0.8333, 0.5, 0.4504], ["Ga", 0.0, 0.8333, 0.4504], ["Ga", 1.0, 0.3333, 0.4504], ["N", 0.0, 0.5, 0.4362], ["N", 0.1667, 0.8333, 0.4362], ["N", 0.0, 0.0, 0.4362], ["N", 0.1667, 0.3333, 0.4362], ["N", 0.3333, 0.6667, 0.4362], ["N", 0.3333, 0.1667, 0.4362], ["N", 0.5, 0.5, 0.4362], ["N", 0.6667, 0.8333, 0.4362], ["N", 0.5, 0.0, 0.4362], ["N", 0.6667, 0.3333, 0.4362], ["N", 0.8333, 0.6667, 0.4362], ["N", 0.8333, 0.1667, 0.4362], ["Ga", 0.0, 0.5, 0.3927], ["Ga", 0.1667, 0.8333, 0.3927], ["Ga", 0.0, 0.0, 0.3927], ["Ga", 0.1667, 0.3333, 0.3927], ["Ga", 0.3333, 0.6667, 0.3927], ["Ga", 0.3333, 0.1667, 0.3927], ["Ga", 0.5, 0.5, 0.3927], ["Ga", 0.6667, 0.8333, 0.3927], ["Ga", 0.5, 0.0, 0.3927], ["Ga", 0.6667, 0.3333, 0.3927], ["Ga", 0.8333, 0.6667, 0.3927], ["Ga", 0.8333, 0.1667, 0.3927], ["N", 0.1667, 0.6667, 0.3785], ["N", 0.3333, 1.0, 0.3785], ["N", 0.1667, 0.1667, 0.3785], ["N", 0.3333, 0.5, 0.3785], ["N", 0.5, 0.8333, 0.3785], ["N", 0.5, 0.3333, 0.3785], ["N", 0.6667, 0.6667, 0.3785], ["N", 0.8333, 1.0, 0.3785], ["N", 0.6667, 0.1667, 0.3785], ["N", 0.8333, 0.5, 0.3785], ["N", 0.0, 0.8333, 0.3785], ["N", 1.0, 0.3333, 0.3785], ["H", 0.3333, 1.0, 0.3558], ["H", 0.1667, 0.1667, 0.3558], ["H", 0.3333, 0.5, 0.3558], ["H", 0.5, 0.8333, 0.3558], ["H", 0.6667, 0.6667, 0.3558], ["H", 0.6667, 0.1667, 0.3558], ["H", 0.8333, 0.5, 0.3558], ["H", 0.0, 0.8333, 0.3558], ["H", 1.0, 0.3333, 0.3558], ["Ga", 0.9949, 0.4986, 0.9998], ["Ga", 0.1652, 0.8334, 0.9976], ["Ga", 0.0024, 0.0031, 0.9984], ["Ga", 0.1773, 0.3359, 0.999], ["Ga", 0.3234, 0.6602, 0.0012], ["Ga", 0.3347, 0.1657, 0.9969], ["Ga", 0.5034, 0.5142, 0.0003], ["Ga", 0.669, 0.8349, 0.009], ["Ga", 0.499, 0.9972, 0.9992], ["Ga", 0.6642, 0.334, 0.0006], ["Ga", 0.8374, 0.6728, 0.001], ["Ga", 0.8374, 0.1707, 0.0025], ["N", 0.1609, 0.6676, 0.0144], ["N", 0.3339, 0.9988, 0.0131], ["N", 0.1697, 0.1658, 0.0136], ["N", 0.3341, 0.5021, 0.0156], ["N", 0.4976, 0.83, 0.0141], ["N", 0.4979, 0.3389, 0.0127], ["N", 0.6718, 0.6704, 0.0164], ["N", 0.836, 0.0019, 0.0154], ["N", 0.6646, 0.1655, 0.0143], ["N", 0.83, 0.5012, 0.0149], ["N", 0.0037, 0.8385, 0.014], ["N", 0.0077, 0.3377, 0.014], ["Ga", 0.1651, 0.6672, 0.0575], ["Ga", 0.3326, 1.0, 0.0567], ["Ga", 0.1678, 0.1667, 0.0569], ["Ga", 0.333, 0.4996, 0.0581], ["Ga", 0.4976, 0.833, 0.0585], ["Ga", 0.4988, 0.3334, 0.0567], ["Ga", 0.6672, 0.6648, 0.0594], ["Ga", 0.8363, 0.002, 0.059], ["Ga", 0.6659, 0.1665, 0.0577], ["Ga", 0.8331, 0.5, 0.0578], ["Ga", 0.0014, 0.8346, 0.0572], ["Ga", 0.0027, 0.3353, 0.0574], ["N", 0.0, 0.5, 0.0719], ["N", 0.1667, 0.8333, 0.0719], ["N", 0.0, 0.0, 0.0719], ["N", 0.1667, 0.3333, 0.0719], ["N", 0.3333, 0.6667, 0.0719], ["N", 0.3333, 0.1667, 0.0719], ["N", 0.5, 0.5, 0.0719], ["N", 0.6667, 0.8333, 0.0719], ["N", 0.5, 0.0, 0.0719], ["N", 0.6667, 0.3333, 0.0719], ["N", 0.8333, 0.6667, 0.0719], ["N", 0.8333, 0.1667, 0.0719], ["Ga", 0.0, 0.5, 0.1154], ["Ga", 0.1667, 0.8333, 0.1154], ["Ga", 0.0, 0.0, 0.1154], ["Ga", 0.1667, 0.3333, 0.1154], ["Ga", 0.3333, 0.6667, 0.1154], ["Ga", 0.3333, 0.1667, 0.1154], ["Ga", 0.5, 0.5, 0.1154], ["Ga", 0.6667, 0.8333, 0.1154], ["Ga", 0.5, 0.0, 0.1154], ["Ga", 0.6667, 0.3333, 0.1154], ["Ga", 0.8333, 0.6667, 0.1154], ["Ga", 0.8333, 0.1667, 0.1154], ["N", 0.1667, 0.6667, 0.1297], ["N", 0.3333, 1.0, 0.1297], ["N", 0.1667, 0.1667, 0.1297], ["N", 0.3333, 0.5, 0.1297], ["N", 0.5, 0.8333, 0.1297], ["N", 0.5, 0.3333, 0.1297], ["N", 0.6667, 0.6667, 0.1297], ["N", 0.8333, 1.0, 0.1297], ["N", 0.6667, 0.1667, 0.1297], ["N", 0.8333, 0.5, 0.1297], ["N", 0.0, 0.8333, 0.1297], ["N", 1.0, 0.3333, 0.1297], ["Ga", 0.1667, 0.6667, 0.1732], ["Ga", 0.3333, 1.0, 0.1732], ["Ga", 0.1667, 0.1667, 0.1732], ["Ga", 0.3333, 0.5, 0.1732], ["Ga", 0.5, 0.8333, 0.1732], ["Ga", 0.5, 0.3333, 0.1732], ["Ga", 0.6667, 0.6667, 0.1732], ["Ga", 0.8333, 1.0, 0.1732], ["Ga", 0.6667, 0.1667, 0.1732], ["Ga", 0.8333, 0.5, 0.1732], ["Ga", 0.0, 0.8333, 0.1732], ["Ga", 1.0, 0.3333, 0.1732], ["N", 0.0, 0.5, 0.1874], ["N", 0.1667, 0.8333, 0.1874], ["N", 0.0, 0.0, 0.1874], ["N", 0.1667, 0.3333, 0.1874], ["N", 0.3333, 0.6667, 0.1874], ["N", 0.3333, 0.1667, 0.1874], ["N", 0.5, 0.5, 0.1874], ["N", 0.6667, 0.8333, 0.1874], ["N", 0.5, 0.0, 0.1874], ["N", 0.6667, 0.3333, 0.1874], ["N", 0.8333, 0.6667, 0.1874], ["N", 0.8333, 0.1667, 0.1874], ["Ga", 0.0, 0.5, 0.2309], ["Ga", 0.1667, 0.8333, 0.2309], ["Ga", 0.0, 0.0, 0.2309], ["Ga", 0.1667, 0.3333, 0.2309], ["Ga", 0.3333, 0.6667, 0.2309], ["Ga", 0.3333, 0.1667, 0.2309], ["Ga", 0.5, 0.5, 0.2309], ["Ga", 0.6667, 0.8333, 0.2309], ["Ga", 0.5, 0.0, 0.2309], ["Ga", 0.6667, 0.3333, 0.2309], ["Ga", 0.8333, 0.6667, 0.2309], ["Ga", 0.8333, 0.1667, 0.2309], ["N", 0.1667, 0.6667, 0.2451], ["N", 0.3333, 1.0, 0.2451], ["N", 0.1667, 0.1667, 0.2451], ["N", 0.3333, 0.5, 0.2451], ["N", 0.5, 0.8333, 0.2451], ["N", 0.5, 0.3333, 0.2451], ["N", 0.6667, 0.6667, 0.2451], ["N", 0.8333, 1.0, 0.2451], ["N", 0.6667, 0.1667, 0.2451], ["N", 0.8333, 0.5, 0.2451], ["N", 0.0, 0.8333, 0.2451], ["N", 1.0, 0.3333, 0.2451], ["H", 0.3333, 1.0, 0.2678], ["H", 0.1667, 0.1667, 0.2678], ["H", 0.3333, 0.5, 0.2678], ["H", 0.5, 0.8333, 0.2678], ["H", 0.6667, 0.6667, 0.2678], ["H", 0.6667, 0.1667, 0.2678], ["H", 0.8333, 0.5, 0.2678], ["H", 0.0, 0.8333, 0.2678], ["H", 1.0, 0.3333, 0.2678], ["O", 0.5642, 0.57, 0.7817], ["O", 0.6454, 0.4613, 0.9075], ["Sc", 0.9652, 0.5978, 0.804], ["O", 0.5196, 0.5771, 0.9616], ["O", 0.6534, 0.5764, 0.8434], ["Sc", 0.2617, 0.4925, 0.8682], ["O", 0.2156, 0.3334, 0.9589], ["Sc", 0.7161, 0.7193, 0.8075], ["O", 0.9735, 0.6751, 0.8441], ["O", 0.4982, 0.2985, 0.7781], ["O", 0.8903, 0.0467, 0.7258], ["O", 0.3282, 0.6708, 0.6652], ["O", 0.6841, 0.6608, 0.7247], ["O", 0.019, 0.0096, 0.6661], ["Sc", 0.1881, 0.0166, 0.6881], ["O", 0.2977, 0.65, 0.9612], ["O", 0.6749, 0.8331, 0.6645], ["O", 0.0415, 0.4827, 0.7841], ["O", 0.2155, 0.1932, 0.7188], ["O", 0.4844, 0.2552, 0.8378], ["Sc", 0.5256, 0.6788, 0.747], ["O", 0.7988, 0.7693, 0.8929], ["Y", 0.4199, 0.3837, 0.9341], ["O", 0.9046, 0.1657, 0.8475], ["O", 0.1846, 0.952, 0.8979], ["Y", 0.4496, 0.8126, 0.812], ["Sc", 0.8104, 0.5886, 0.8736], ["O", 0.0878, 0.4641, 0.8462], ["Sc", 0.4838, 0.9373, 0.8763], ["Sc", 0.3667, 0.19, 0.7447], ["O", 0.8003, 0.1901, 0.7866], ["Y", 0.0597, 0.3122, 0.8122], ["O", 0.0183, 0.0701, 0.8968], ["O", 0.2344, 0.3189, 0.8458], ["O", 0.7829, 0.1444, 0.6641], ["Sc", 0.5081, 0.8296, 0.6796], ["O", 0.1287, 0.789, 0.7811], ["Y", 0.1355, 0.6596, 0.6812], ["O", 0.1011, 0.4234, 0.9038], ["O", 0.3382, 0.8068, 0.9091], ["O", 0.3581, 0.16, 0.9562], ["Sc", 0.9256, 0.3332, 0.8737], ["Sc", 0.5997, 0.6901, 0.8716], ["O", 0.4899, 0.9858, 0.6641], ["O", 0.5035, 0.9775, 0.9579], ["Y", 0.0205, 0.2102, 0.9338], ["Y", 0.3452, 0.3808, 0.6906], ["O", 0.5283, 0.5123, 0.6645], ["Sc", 0.3304, 0.9869, 0.9318], ["Sc", 0.0743, 0.1614, 0.7516], ["O", 0.6756, 0.3601, 0.6641], ["O", 0.8365, 0.6884, 0.9604], ["Sc", 0.6553, 0.4779, 0.7557], ["Y", 0.4818, 0.7364, 0.9345], ["Sc", 0.7831, 0.0288, 0.8149], ["Y", 0.8473, 0.8601, 0.6949], ["O", 0.3618, 0.2572, 0.8943], ["Y", 0.3256, 0.8615, 0.7498], ["Y", 0.6788, 0.1609, 0.9366], ["Sc", 0.0692, 0.9409, 0.7974], ["Sc", 0.8036, 0.5198, 0.9398], ["Sc", 0.8242, 0.997, 0.8793], ["O", 0.8299, 0.1664, 0.9034], ["Y", 0.569, 0.1764, 0.6904], ["O", 0.3611, 0.5292, 0.7262], ["O", 0.5326, 0.3566, 0.7189], ["Y", 0.9798, 0.8584, 0.9258], ["O", 0.3233, 0.841, 0.8469], ["O", 0.7498, 0.864, 0.8414], ["O", 0.2242, 0.3577, 0.7799], ["O", 0.7286, 0.2142, 0.726], ["O", 0.1422, 0.9843, 0.839], ["O", 0.7748, 0.4321, 0.7882], ["Sc", 0.1527, 0.8321, 0.861], ["O", 0.8414, 0.6797, 0.6667], ["O", 0.4311, 0.6351, 0.8418], ["O", 0.9579, 0.6396, 0.9079], ["O", 0.9713, 0.0686, 0.793], ["O", 0.1628, 0.8379, 0.9559], ["O", 0.9927, 0.0131, 0.9581], ["O", 0.1483, 0.6663, 0.7289], ["O", 0.8378, 0.5201, 0.7323], ["O", 0.1597, 0.3297, 0.6651], ["O", 0.6575, 0.8564, 0.7851], ["O", 0.0306, 0.3339, 0.7359], ["Y", 0.1375, 0.6228, 0.9292], ["O", 0.9882, 0.4603, 0.6654], ["Sc", 0.2041, 0.5084, 0.7538], ["Sc", 0.9908, 0.715, 0.744], ["O", 0.8454, 0.1689, 0.9626], ["O", 0.4925, 0.0025, 0.7795], ["O", 0.6699, 0.333, 0.9595], ["O", 0.5274, 0.8536, 0.7241], ["O", 0.6136, 0.8731, 0.8946], ["Sc", 0.5539, 0.2892, 0.8789], ["Sc", 0.6868, 0.5192, 0.6883], ["Sc", 0.1938, 0.1327, 0.8714], ["O", 0.3659, 0.0395, 0.7198], ["O", 0.175, 0.8559, 0.6636], ["O", 0.8811, 0.7332, 0.7859], ["O", 0.605, 0.0178, 0.8368], ["O", 0.7725, 0.379, 0.8682], ["O", 0.2, 0.0818, 0.7709], ["Sc", 0.8706, 0.3661, 0.7548], ["O", 0.3507, 0.1809, 0.666], ["Y", 0.4214, 0.3927, 0.813], ["O", 0.3598, 0.6927, 0.7717], ["Y", 0.9621, 0.2615, 0.6889], ["Y", 0.704, 0.0293, 0.7484], ["Y", 0.6035, 0.2022, 0.8056], ["O", 0.4288, 0.5692, 0.9013], ["O", 0.0343, 0.867, 0.7178], ["O", 0.9665, 0.4995, 0.9595], ["O", 0.5136, 0.1055, 0.9004]]}, "structure_after_r2scan": {"lattice_angstrom": [[9.567, 5.524, 0.0], [-9.567, 5.524, 0.0], [0.0, 0.0, 44.994]], "sites_fractional": [["Ga", 0.9943, 0.49, 0.6229], ["Ga", 0.1695, 0.8363, 0.6224], ["Ga", 0.002, 0.9987, 0.6251], ["Ga", 0.1641, 0.3289, 0.6236], ["Ga", 0.3235, 0.6601, 0.6247], ["Ga", 0.3361, 0.1669, 0.6243], ["Ga", 0.5042, 0.5009, 0.6237], ["Ga", 0.6687, 0.83, 0.6238], ["Ga", 0.4994, 0.998, 0.6228], ["Ga", 0.6673, 0.3337, 0.6232], ["Ga", 0.837, 0.6659, 0.6245], ["Ga", 0.8256, 0.1575, 0.6234], ["N", 0.1607, 0.6627, 0.6095], ["N", 0.3355, 0.0013, 0.6088], ["N", 0.1678, 0.1641, 0.6099], ["N", 0.333, 0.498, 0.6104], ["N", 0.4978, 0.8278, 0.6104], ["N", 0.5, 0.3329, 0.6091], ["N", 0.6705, 0.6655, 0.6095], ["N", 0.8344, 0.9953, 0.6095], ["N", 0.6639, 0.1655, 0.6089], ["N", 0.8332, 0.4992, 0.6091], ["N", 0.0001, 0.8326, 0.6094], ["N", 0.9966, 0.3259, 0.609], ["Ga", 0.166, 0.6661, 0.5661], ["Ga", 0.3339, 0.0008, 0.5658], ["Ga", 0.1668, 0.166, 0.5664], ["Ga", 0.3335, 0.5, 0.5666], ["Ga", 0.4997, 0.8323, 0.5665], ["Ga", 0.4998, 0.333, 0.5661], ["Ga", 0.6675, 0.6666, 0.5662], ["Ga", 0.8339, 0.9993, 0.5662], ["Ga", 0.6664, 0.1668, 0.5659], ["Ga", 0.8333, 0.5003, 0.566], ["Ga", 0.9995, 0.8333, 0.5662], ["Ga", 0.9996, 0.3321, 0.5659], ["N", 0.0, 0.5, 0.5516], ["N", 0.1667, 0.8333, 0.5516], ["N", 0.0, 0.0, 0.5516], ["N", 0.1667, 0.3333, 0.5516], ["N", 0.3333, 0.6667, 0.5516], ["N", 0.3333, 0.1667, 0.5516], ["N", 0.5, 0.5, 0.5516], ["N", 0.6667, 0.8333, 0.5516], ["N", 0.5, 0.0, 0.5516], ["N", 0.6667, 0.3333, 0.5516], ["N", 0.8333, 0.6667, 0.5516], ["N", 0.8333, 0.1667, 0.5516], ["Ga", 0.0, 0.5, 0.5081], ["Ga", 0.1667, 0.8333, 0.5081], ["Ga", 0.0, 0.0, 0.5081], ["Ga", 0.1667, 0.3333, 0.5081], ["Ga", 0.3333, 0.6667, 0.5081], ["Ga", 0.3333, 0.1667, 0.5081], ["Ga", 0.5, 0.5, 0.5081], ["Ga", 0.6667, 0.8333, 0.5081], ["Ga", 0.5, 0.0, 0.5081], ["Ga", 0.6667, 0.3333, 0.5081], ["Ga", 0.8333, 0.6667, 0.5081], ["Ga", 0.8333, 0.1667, 0.5081], ["N", 0.1667, 0.6667, 0.4939], ["N", 0.3333, 1.0, 0.4939], ["N", 0.1667, 0.1667, 0.4939], ["N", 0.3333, 0.5, 0.4939], ["N", 0.5, 0.8333, 0.4939], ["N", 0.5, 0.3333, 0.4939], ["N", 0.6667, 0.6667, 0.4939], ["N", 0.8333, 1.0, 0.4939], ["N", 0.6667, 0.1667, 0.4939], ["N", 0.8333, 0.5, 0.4939], ["N", 0.0, 0.8333, 0.4939], ["N", 1.0, 0.3333, 0.4939], ["Ga", 0.1667, 0.6667, 0.4504], ["Ga", 0.3333, 1.0, 0.4504], ["Ga", 0.1667, 0.1667, 0.4504], ["Ga", 0.3333, 0.5, 0.4504], ["Ga", 0.5, 0.8333, 0.4504], ["Ga", 0.5, 0.3333, 0.4504], ["Ga", 0.6667, 0.6667, 0.4504], ["Ga", 0.8333, 1.0, 0.4504], ["Ga", 0.6667, 0.1667, 0.4504], ["Ga", 0.8333, 0.5, 0.4504], ["Ga", 0.0, 0.8333, 0.4504], ["Ga", 1.0, 0.3333, 0.4504], ["N", 0.0, 0.5, 0.4362], ["N", 0.1667, 0.8333, 0.4362], ["N", 0.0, 0.0, 0.4362], ["N", 0.1667, 0.3333, 0.4362], ["N", 0.3333, 0.6667, 0.4362], ["N", 0.3333, 0.1667, 0.4362], ["N", 0.5, 0.5, 0.4362], ["N", 0.6667, 0.8333, 0.4362], ["N", 0.5, 0.0, 0.4362], ["N", 0.6667, 0.3333, 0.4362], ["N", 0.8333, 0.6667, 0.4362], ["N", 0.8333, 0.1667, 0.4362], ["Ga", 0.0, 0.5, 0.3927], ["Ga", 0.1667, 0.8333, 0.3927], ["Ga", 0.0, 0.0, 0.3927], ["Ga", 0.1667, 0.3333, 0.3927], ["Ga", 0.3333, 0.6667, 0.3927], ["Ga", 0.3333, 0.1667, 0.3927], ["Ga", 0.5, 0.5, 0.3927], ["Ga", 0.6667, 0.8333, 0.3927], ["Ga", 0.5, 0.0, 0.3927], ["Ga", 0.6667, 0.3333, 0.3927], ["Ga", 0.8333, 0.6667, 0.3927], ["Ga", 0.8333, 0.1667, 0.3927], ["N", 0.1667, 0.6667, 0.3785], ["N", 0.3333, 1.0, 0.3785], ["N", 0.1667, 0.1667, 0.3785], ["N", 0.3333, 0.5, 0.3785], ["N", 0.5, 0.8333, 0.3785], ["N", 0.5, 0.3333, 0.3785], ["N", 0.6667, 0.6667, 0.3785], ["N", 0.8333, 1.0, 0.3785], ["N", 0.6667, 0.1667, 0.3785], ["N", 0.8333, 0.5, 0.3785], ["N", 0.0, 0.8333, 0.3785], ["N", 1.0, 0.3333, 0.3785], ["H", 0.3333, 1.0, 0.3558], ["H", 0.1667, 0.1667, 0.3558], ["H", 0.3333, 0.5, 0.3558], ["H", 0.5, 0.8333, 0.3558], ["H", 0.6667, 0.6667, 0.3558], ["H", 0.6667, 0.1667, 0.3558], ["H", 0.8333, 0.5, 0.3558], ["H", 0.0, 0.8333, 0.3558], ["H", 1.0, 0.3333, 0.3558], ["Ga", 0.9951, 0.4997, 0.9991], ["Ga", 0.1656, 0.8351, 0.9972], ["Ga", 0.0025, 0.0047, 0.9981], ["Ga", 0.1775, 0.3373, 0.9984], ["Ga", 0.3231, 0.6611, 0.0006], ["Ga", 0.3356, 0.1675, 0.9965], ["Ga", 0.504, 0.5166, 0.9999], ["Ga", 0.6692, 0.8357, 0.0087], ["Ga", 0.4995, 0.9983, 0.9988], ["Ga", 0.6649, 0.3357, 1.0], ["Ga", 0.8379, 0.6742, 0.0006], ["Ga", 0.8369, 0.1712, 0.002], ["N", 0.1607, 0.6685, 0.014], ["N", 0.3346, 0.0003, 0.0127], ["N", 0.1705, 0.1677, 0.0133], ["N", 0.3342, 0.5033, 0.0153], ["N", 0.4976, 0.8309, 0.0138], ["N", 0.4987, 0.3408, 0.0123], ["N", 0.6725, 0.6714, 0.0162], ["N", 0.8362, 0.0032, 0.0152], ["N", 0.6649, 0.1671, 0.014], ["N", 0.8309, 0.5025, 0.0145], ["N", 0.0042, 0.8401, 0.0137], ["N", 0.0075, 0.3384, 0.0135], ["Ga", 0.1648, 0.6672, 0.0572], ["Ga", 0.3325, 0.0001, 0.0565], ["Ga", 0.1679, 0.1671, 0.0566], ["Ga", 0.3328, 0.4996, 0.0579], ["Ga", 0.4974, 0.8331, 0.0584], ["Ga", 0.4989, 0.3337, 0.0565], ["Ga", 0.6673, 0.6649, 0.0592], ["Ga", 0.8364, 0.0022, 0.0588], ["Ga", 0.6658, 0.1668, 0.0575], ["Ga", 0.8332, 0.5001, 0.0575], ["Ga", 0.0015, 0.8348, 0.057], ["Ga", 0.0028, 0.3355, 0.0571], ["N", 0.0, 0.5, 0.0719], ["N", 0.1667, 0.8333, 0.0719], ["N", 0.0, 0.0, 0.0719], ["N", 0.1667, 0.3333, 0.0719], ["N", 0.3333, 0.6667, 0.0719], ["N", 0.3333, 0.1667, 0.0719], ["N", 0.5, 0.5, 0.0719], ["N", 0.6667, 0.8333, 0.0719], ["N", 0.5, 0.0, 0.0719], ["N", 0.6667, 0.3333, 0.0719], ["N", 0.8333, 0.6667, 0.0719], ["N", 0.8333, 0.1667, 0.0719], ["Ga", 0.0, 0.5, 0.1154], ["Ga", 0.1667, 0.8333, 0.1154], ["Ga", 0.0, 0.0, 0.1154], ["Ga", 0.1667, 0.3333, 0.1154], ["Ga", 0.3333, 0.6667, 0.1154], ["Ga", 0.3333, 0.1667, 0.1154], ["Ga", 0.5, 0.5, 0.1154], ["Ga", 0.6667, 0.8333, 0.1154], ["Ga", 0.5, 0.0, 0.1154], ["Ga", 0.6667, 0.3333, 0.1154], ["Ga", 0.8333, 0.6667, 0.1154], ["Ga", 0.8333, 0.1667, 0.1154], ["N", 0.1667, 0.6667, 0.1297], ["N", 0.3333, 1.0, 0.1297], ["N", 0.1667, 0.1667, 0.1297], ["N", 0.3333, 0.5, 0.1297], ["N", 0.5, 0.8333, 0.1297], ["N", 0.5, 0.3333, 0.1297], ["N", 0.6667, 0.6667, 0.1297], ["N", 0.8333, 1.0, 0.1297], ["N", 0.6667, 0.1667, 0.1297], ["N", 0.8333, 0.5, 0.1297], ["N", 0.0, 0.8333, 0.1297], ["N", 1.0, 0.3333, 0.1297], ["Ga", 0.1667, 0.6667, 0.1732], ["Ga", 0.3333, 1.0, 0.1732], ["Ga", 0.1667, 0.1667, 0.1732], ["Ga", 0.3333, 0.5, 0.1732], ["Ga", 0.5, 0.8333, 0.1732], ["Ga", 0.5, 0.3333, 0.1732], ["Ga", 0.6667, 0.6667, 0.1732], ["Ga", 0.8333, 1.0, 0.1732], ["Ga", 0.6667, 0.1667, 0.1732], ["Ga", 0.8333, 0.5, 0.1732], ["Ga", 0.0, 0.8333, 0.1732], ["Ga", 1.0, 0.3333, 0.1732], ["N", 0.0, 0.5, 0.1874], ["N", 0.1667, 0.8333, 0.1874], ["N", 0.0, 0.0, 0.1874], ["N", 0.1667, 0.3333, 0.1874], ["N", 0.3333, 0.6667, 0.1874], ["N", 0.3333, 0.1667, 0.1874], ["N", 0.5, 0.5, 0.1874], ["N", 0.6667, 0.8333, 0.1874], ["N", 0.5, 0.0, 0.1874], ["N", 0.6667, 0.3333, 0.1874], ["N", 0.8333, 0.6667, 0.1874], ["N", 0.8333, 0.1667, 0.1874], ["Ga", 0.0, 0.5, 0.2309], ["Ga", 0.1667, 0.8333, 0.2309], ["Ga", 0.0, 0.0, 0.2309], ["Ga", 0.1667, 0.3333, 0.2309], ["Ga", 0.3333, 0.6667, 0.2309], ["Ga", 0.3333, 0.1667, 0.2309], ["Ga", 0.5, 0.5, 0.2309], ["Ga", 0.6667, 0.8333, 0.2309], ["Ga", 0.5, 0.0, 0.2309], ["Ga", 0.6667, 0.3333, 0.2309], ["Ga", 0.8333, 0.6667, 0.2309], ["Ga", 0.8333, 0.1667, 0.2309], ["N", 0.1667, 0.6667, 0.2451], ["N", 0.3333, 1.0, 0.2451], ["N", 0.1667, 0.1667, 0.2451], ["N", 0.3333, 0.5, 0.2451], ["N", 0.5, 0.8333, 0.2451], ["N", 0.5, 0.3333, 0.2451], ["N", 0.6667, 0.6667, 0.2451], ["N", 0.8333, 1.0, 0.2451], ["N", 0.6667, 0.1667, 0.2451], ["N", 0.8333, 0.5, 0.2451], ["N", 0.0, 0.8333, 0.2451], ["N", 1.0, 0.3333, 0.2451], ["H", 0.3333, 1.0, 0.2678], ["H", 0.1667, 0.1667, 0.2678], ["H", 0.3333, 0.5, 0.2678], ["H", 0.5, 0.8333, 0.2678], ["H", 0.6667, 0.6667, 0.2678], ["H", 0.6667, 0.1667, 0.2678], ["H", 0.8333, 0.5, 0.2678], ["H", 0.0, 0.8333, 0.2678], ["H", 1.0, 0.3333, 0.2678], ["O", 0.5606, 0.5619, 0.7809], ["O", 0.6454, 0.4661, 0.907], ["Sc", 0.9945, 0.5679, 0.8096], ["O", 0.5201, 0.5823, 0.9613], ["O", 0.6452, 0.5746, 0.8434], ["Sc", 0.2578, 0.5007, 0.8672], ["O", 0.2128, 0.3365, 0.9579], ["Sc", 0.7064, 0.7187, 0.8066], ["O", 0.9681, 0.6822, 0.8432], ["O", 0.495, 0.2883, 0.7778], ["O", 0.8705, 0.0079, 0.729], ["O", 0.3063, 0.6678, 0.6655], ["O", 0.6767, 0.6447, 0.7242], ["O", 0.0107, 0.9904, 0.6664], ["Sc", 0.1816, 0.0054, 0.6886], ["O", 0.2952, 0.6513, 0.9607], ["O", 0.6615, 0.818, 0.6653], ["O", 0.0379, 0.4487, 0.7831], ["O", 0.2039, 0.1757, 0.7184], ["O", 0.4781, 0.2491, 0.8377], ["Sc", 0.5164, 0.6668, 0.7463], ["O", 0.7993, 0.775, 0.892], ["Y", 0.4199, 0.3893, 0.9334], ["O", 0.8977, 0.1651, 0.8467], ["O", 0.1844, 0.9575, 0.8981], ["Y", 0.4355, 0.807, 0.8107], ["Sc", 0.8077, 0.5933, 0.8725], ["O", 0.0766, 0.4724, 0.842], ["Sc", 0.4774, 0.9348, 0.8755], ["Sc", 0.35, 0.1718, 0.7459], ["O", 0.7744, 0.1775, 0.7849], ["Y", 0.0669, 0.2977, 0.812], ["O", 0.0165, 0.0731, 0.8965], ["O", 0.2325, 0.3257, 0.8465], ["O", 0.801, 0.1357, 0.6631], ["Sc", 0.4882, 0.8149, 0.6795], ["O", 0.1043, 0.7505, 0.784], ["Y", 0.0602, 0.6601, 0.6867], ["O", 0.0985, 0.4294, 0.901], ["O", 0.3359, 0.8077, 0.9088], ["O", 0.3585, 0.1631, 0.9558], ["Sc", 0.9207, 0.3328, 0.8725], ["Sc", 0.5944, 0.6903, 0.8713], ["O", 0.4964, 0.9862, 0.664], ["O", 0.504, 0.9785, 0.9574], ["Y", 0.0173, 0.2113, 0.9334], ["Y", 0.3382, 0.3655, 0.6904], ["O", 0.5231, 0.5018, 0.6647], ["Sc", 0.3298, 0.9903, 0.9314], ["Sc", 0.0536, 0.1366, 0.7498], ["O", 0.6685, 0.3456, 0.6641], ["O", 0.8377, 0.6896, 0.96], ["Sc", 0.6454, 0.4646, 0.754], ["Y", 0.4791, 0.7398, 0.934], ["Sc", 0.7735, 0.0261, 0.814], ["Y", 0.8357, 0.8461, 0.6948], ["O", 0.3636, 0.2625, 0.8941], ["Y", 0.2976, 0.8345, 0.7488], ["Y", 0.6766, 0.1615, 0.9357], ["Sc", 0.05, 0.9307, 0.7989], ["Sc", 0.8029, 0.5217, 0.9389], ["Sc", 0.8214, 0.996, 0.8787], ["O", 0.8287, 0.1693, 0.9027], ["Y", 0.5514, 0.1668, 0.6918], ["O", 0.3577, 0.5138, 0.7258], ["O", 0.5197, 0.3398, 0.7184], ["Y", 0.9782, 0.8605, 0.9256], ["O", 0.3115, 0.8354, 0.8469], ["O", 0.7456, 0.865, 0.841], ["O", 0.2317, 0.343, 0.7802], ["O", 0.7214, 0.2051, 0.725], ["O", 0.1388, 0.9902, 0.8396], ["O", 0.8006, 0.4622, 0.7833], ["Sc", 0.1447, 0.8347, 0.8612], ["O", 0.8462, 0.6637, 0.6666], ["O", 0.4273, 0.6424, 0.8422], ["O", 0.9578, 0.6448, 0.9071], ["O", 0.9677, 0.071, 0.794], ["O", 0.1625, 0.8394, 0.9554], ["O", 0.9912, 0.0153, 0.9578], ["O", 0.131, 0.6295, 0.7301], ["O", 0.826, 0.5077, 0.7267], ["O", 0.1554, 0.3224, 0.6646], ["O", 0.6441, 0.8517, 0.7854], ["O", 0.021, 0.3065, 0.7355], ["Y", 0.1362, 0.6266, 0.9286], ["O", 0.9817, 0.4662, 0.6639], ["Sc", 0.197, 0.4916, 0.7518], ["Sc", 0.953, 0.6912, 0.7502], ["O", 0.8411, 0.1671, 0.9619], ["O", 0.464, 0.9833, 0.7788], ["O", 0.6706, 0.335, 0.9588], ["O", 0.5116, 0.8379, 0.724], ["O", 0.6104, 0.8743, 0.8939], ["Sc", 0.552, 0.2911, 0.8785], ["Sc", 0.6829, 0.5057, 0.6885], ["Sc", 0.1929, 0.1347, 0.8722], ["O", 0.3511, 0.0243, 0.7201], ["O", 0.176, 0.8532, 0.6632], ["O", 0.8701, 0.766, 0.7818], ["O", 0.5929, 0.0132, 0.8356], ["O", 0.7709, 0.3822, 0.8673], ["O", 0.1755, 0.0456, 0.7685], ["Sc", 0.8645, 0.3542, 0.7539], ["O", 0.3428, 0.1697, 0.6659], ["Y", 0.4194, 0.3884, 0.8122], ["O", 0.348, 0.6758, 0.7713], ["Y", 0.9639, 0.2839, 0.6868], ["Y", 0.6879, 0.0152, 0.7471], ["Y", 0.5824, 0.1796, 0.8051], ["O", 0.4231, 0.5707, 0.9008], ["O", 0.026, 0.8199, 0.7161], ["O", 0.9663, 0.4996, 0.9587], ["O", 0.5107, 0.1054, 0.8996]]}, "definitions": "The barrier for holes is the channel's valence edge less the insulator's, and that for electrons is the insulator's conduction edge less the channel's. By our own rule, the glass's valence edge passes over one filled level for every 20 anions, which in oxides usually puts it 0.2 to 0.7 eV under the highest, and with nitrogen can put it further. Its conduction edge passes over up to as many empty levels that are spread over fewer than ten atoms.", "run_times": ["r²SCAN and HSE06 on the channel's crystal (4 atoms): 11 s on 16 vCPUs (Intel Xeon).", "melt, quench and vibrations of the glass with PET-MAD, 6 runs (100 atoms): 2,386 to 2,491 s each on 4 vCPUs (AMD EPYC).", "r²SCAN relaxation of the glass in the DFT code, 6 runs (100 atoms): 140 to 402 s each on 16 vCPUs (AMD EPYC, Intel Xeon).", "levels of the glass in the DFT code, once with HSE06 and twice with dielectric-dependent PBE0, 6 runs (100 atoms): 221 to 456 s each on 16 vCPUs (AMD EPYC, Intel Xeon).", "melt and quench of the insulator on the channel with PET-MAD, 10 runs (282 atoms): 940 to 3,531 s each on 16 vCPUs (AMD EPYC, Intel Xeon).", "r²SCAN relaxation of the stack in the DFT code, 10 runs (372 atoms): 369 to 1,076 s each on 16 vCPUs (AMD EPYC, Intel Xeon)."]}